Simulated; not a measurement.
{"material": "an amorphous solid of 6.2% H, 49.5% N, 44.3% Si by atoms, at 2.8 g/cm³", "nominal_atomic_percent": {"H": 6.2, "N": 49.5, "Si": 44.3}, "how_its_cells_were_made": "Learned potentials (NEPs) cooled 6 melts of about 106 atoms (starting temperature 4000 K) at 8.8 to 140 K/ps, at the stated density. Of several coolings of each, the amorphous one of lowest energy was annealed by the learned potential PET-MAD. The amorphous ones were 1 from NEP89 and 5 from the NEP fitted to PBEsol. VASP, in r²SCAN+rVV10 without spin, then relaxed each glass's atoms at 0 K. Springs hindered gas molecules from forming while it was hot. The density is an input. So fast a quench leaves far more dangling bonds than a real film has, and the composition may really crystallise or unmix.", "cell": "Number 5 of 6. One cell's values scatter about the glass's.", "atoms_in_the_cell": {"H": 7, "N": 53, "Si": 47}, "structure": {"method": "A learned potential's quench, last relaxed in r²SCAN+rVV10 by our DFT code.", "cubic_cell_side_angstrom": 10.706, "positions_angstrom": {"H": [[10.2, 9.35, 6.18], [8.79, 7.42, 5.89], [0.5, 9.88, 4.46], [7.15, 0.38, 8.84], [10.41, 6.85, 4.69], [5.05, 3.92, 6.23], [9.59, 3.24, 9.32]], "N": [[6.79, 2.9, 4.09], [3.91, 5.74, 8.2], [6.53, 7.92, 0.99], [5.76, 10.06, 5.0], [2.9, 6.9, 2.74], [3.25, 8.07, 7.04], [8.0, 4.39, 0.13], [1.57, 7.63, 4.99], [10.26, 0.49, 2.53], [2.04, 1.86, 2.94], [6.2, 1.66, 6.58], [2.57, 3.67, 6.81], [2.79, 9.68, 3.39], [9.79, 5.5, 2.57], [6.1, 10.55, 0.46], [0.39, 2.68, 0.59], [4.14, 5.67, 0.31], [6.81, 3.38, 8.93], [3.61, 0.89, 10.57], [4.95, 10.12, 7.41], [0.01, 4.89, 6.47], [4.21, 3.65, 3.64], [3.48, 1.13, 5.33], [1.17, 4.66, 9.12], [5.5, 2.83, 1.02], [1.18, 10.6, 0.81], [7.06, 5.23, 2.51], [2.43, 1.11, 7.95], [8.26, 1.68, 0.26], [8.88, 1.2, 5.04], [7.48, 0.42, 2.71], [8.51, 9.39, 4.14], [7.83, 8.47, 9.27], [8.33, 5.14, 5.09], [6.45, 6.08, 9.25], [3.48, 3.37, 9.58], [2.66, 4.09, 1.43], [8.91, 9.63, 0.74], [1.1, 5.91, 0.81], [7.72, 9.5, 6.85], [8.97, 5.35, 8.17], [2.53, 9.51, 9.2], [8.64, 2.96, 6.6], [5.0, 8.15, 9.39], [3.87, 6.01, 5.32], [5.89, 7.5, 6.91], [9.06, 6.85, 0.7], [0.62, 7.23, 7.81], [0.32, 8.32, 2.31], [0.78, 2.25, 5.77], [1.73, 4.64, 4.19], [4.64, 1.09, 2.67], [3.74, 9.04, 0.9]], "Si": [[1.13, 4.23, 0.14], [7.66, 4.88, 9.2], [2.38, 1.94, 6.47], [10.14, 0.47, 8.42], [0.85, 1.38, 1.76], [7.73, 0.21, 1.02], [1.48, 10.29, 8.02], [5.38, 8.97, 0.31], [6.01, 1.92, 8.37], [7.49, 2.16, 5.53], [5.45, 2.6, 3.02], [0.07, 5.71, 8.07], [2.49, 6.31, 4.34], [9.8, 2.07, 10.17], [3.75, 1.71, 8.99], [10.47, 9.79, 1.51], [1.54, 8.13, 6.78], [6.09, 9.17, 6.44], [7.08, 2.9, 10.59], [1.28, 8.85, 3.78], [10.54, 6.78, 1.6], [4.98, 0.54, 6.05], [4.1, 3.9, 0.37], [4.88, 4.65, 4.96], [8.87, 8.88, 5.73], [2.77, 4.41, 8.37], [9.54, 5.84, 4.16], [3.89, 9.05, 8.27], [8.17, 9.98, 8.44], [2.58, 3.51, 3.13], [9.03, 4.58, 6.6], [1.21, 3.97, 5.75], [3.21, 0.67, 3.62], [8.09, 8.16, 0.27], [6.58, 7.58, 8.52], [4.25, 6.75, 6.8], [4.95, 1.04, 0.93], [2.67, 10.15, 0.07], [8.31, 5.4, 1.47], [6.8, 9.71, 3.6], [6.06, 7.75, 2.8], [9.91, 1.74, 6.33], [6.95, 4.73, 4.07], [8.94, 0.29, 3.63], [2.74, 5.92, 1.36], [3.85, 8.51, 2.57], [4.78, 6.3, 9.58]]}}, "density": {"method": "It's an input.", "g_per_cm3": 2.8}, "pressure": {"method": "The static pressure at that density, in r²SCAN+rVV10 by our DFT code.", "known_error": "It was within 1.5 GPa of VASP's in 19 films. It depends on the quench, and isn't a prediction of a deposited film's stress.", "gpa": -2.8}, "thermal_conductivity": {"method": "Calculated by the harmonic theory of Allen and Feldman, in r²SCAN+rVV10 without spin, by our plane-wave PAW DFT code. That relaxed the cell's atoms again at its volume, to 0.003 eV/Å, and found its force constants by perturbation theory, at 500 eV and the k-point (¼, ¼, ¼). They were interpolated to 4×4×4 wavevectors, with the long-ranged forces of the Born charges. A mode's diffusivity sums its couplings to the others by the heat flux, and we gave that sum's delta function a Gaussian's standard deviation of 1.7 meV, which is four spacings of the lower half of the modes. The modes have Bose–Einstein statistics, and the structure is frozen at every temperature. Anharmonicity, the long free paths of sound waves, any electrons' heat and a film's interfaces are left out.", "known_error": "It failed its check, and can read far too low. For 17 films of silicon nitride, silicon and carbon at room temperature, it gave a median 0.7 of the measured value, and 0.4 to 1.0 for eight in ten. It told them apart no better than one constant does. Hydrogenated silicon came out at a third of the measured value, and a bulk diamond-like carbon at under a tenth. Three carbon films read 0.8 to 1.5 at room temperature, and 0.4 to 0.9 at 100 K.", "cautions": ["Some of these results are doubtful; see the notes after them."], "at_300_k_w_per_m_k": 1.18, "along_x_y_and_z_at_300_k_w_per_m_k": [1.25, 1.13, 1.16], "by_temperature_w_per_m_k": {"100 K": 0.454, "150 K": 0.72, "200 K": 0.92, "250 K": 1.07, "300 K": 1.18, "400 K": 1.33, "500 K": 1.42, "600 K": 1.47}, "notes_on_the_results": {"cautions": ["In this cell, halving or doubling the Gaussian changes the value at 100 K by 15%."]}}, "dielectric_response": {"method": "Perturbation theory in r²SCAN+rVV10 by our DFT code, on a shifted 2×2×2 mesh, with the ions' part from the harmonic modes at Γ. One soft mode can dominate that part in a cell.", "known_error": "These weren't checked against measurements, and defect levels in a quenched cell's gap can inflate them. In 16 cells the electronic constant was a median 7% above that of a method in VASP, and the static one 11%.", "electronic_dielectric_constant": 5.0, "static_dielectric_constant": 10.1, "mean_born_charges_e": {"H": -0.39, "N": -2.58, "Si": 2.96}}, "run_times": ["r²SCAN+rVV10 relaxation, perturbation theory with a field and Allen–Feldman sums in our DFT code (107 atoms): 813 s on 16 vCPUs (AMD EPYC)."]}